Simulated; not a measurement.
{"formula": "PbU4O12", "space_group": "C2/m", "property": "band gap", "method": {"name": "HSE06, without phonons or spin–orbit coupling", "program": "dft", "known_error": "We have no test on such magnets, and in our tests on four magnetic dioxides of actinides HSE06 missed the measured gap by 0.3 eV on average."}, "notes": ["Spin–orbit coupling, which is left out, may narrow this gap.", "In our tests on 186 insulators with lead, it took 0.3 eV off the gap in the median, and up to 1.4.", "Coordinates of k are in the reciprocal axes of the conventional cell.", "The remaining notes are on the crystal's structure and ground state.", "The ground state's moments on uranium are the spins alone, without the orbital moments that spin–orbit coupling brings. The real moments on uranium, and their order, may be quite different, or they may vanish.", "r²SCAN+U can choose the wrong magnetic order, or give one to a crystal that really has none.", "With a U, an order of the f orbitals can distort a crystal far more than it really does."], "values": {"band_gap_eV": 2.96, "gap_type": "direct", "valence_top_at": "Γ", "conduction_bottom_at": "Γ", "least_direct_gap_eV": 2.96, "band_gap_with_spin_orbit_eV": null, "sizes_of_the_largest_moments_within_atomic_spheres_μB": {"U": 0.88}}, "structure": {"cell": {"a": 11.803, "b": 8.411, "c": 8.311, "beta": 134.55}, "sites": [["Pb", "2a", 0, 0, 0], ["U", "4e", 0.25, 0.25, 0], ["U", "4f", 0.25, 0.25, 0.5], ["O", "4i", 0.2413, 0, 0.4498], ["O", "4i", 0.2451, 0, 0.0367], ["O", "8j", 0.0037, 0.2431, 0.7949], ["O", "8j", 0.2231, 0.2227, 0.7063]], "relaxed_in": "r²SCAN+U (U = 1 eV on uranium)", "starting_structure": "a calculated one from the Alexandria database"}, "ground_state": {"method": "r²SCAN+U", "program": "dft", "energy_above_hull_meV_per_atom": 47, "band_gap_eV": 1.56, "band_gap_with_spin_orbit_eV": 1.18, "magnetic_order": "antiferromagnetic"}, "notes_on_the_results": {"notes": ["The valence bands are as high at the zone-boundary point k = (1, 0, 0), to within 0.01 eV.", "HSE06 with spin–orbit coupling isn't set up here for magnets. The change that the coupling makes in r²SCAN+U would leave a gap of 2.58 eV, but what it does to this partly filled shell there needn't hold in HSE06.", "The remaining notes are on the crystal's structure and ground state.", "The crystal's relaxation began in space group I4/mmm with 17 atoms in the primitive cell, and didn't keep that symmetry."]}, "run_times": {"this_property": ["HSE06 single point with band energies, 2 runs (17 atoms, 3×3×3 k-mesh, spin-polarised): 3.2 min (bands at 6 k-points) and 9.2 min (bands at 8 k-points) on 16 vCPUs.", "PBEsol+U single point, 2 runs (17 atoms, 2×2×2 k-mesh, spin-polarised): 36 to 45 s each on 4 vCPUs (Intel Xeon).", "PBEsol+U search for the lowest filling of the orbitals (17 atoms, 2×2×2 k-mesh, spin-polarised, light settings): 3.1 min on 4 vCPUs (Intel Xeon).", "Together these used 3.6 vCPU-hours."]}}